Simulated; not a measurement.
{"property": "adsorption energy", "adsorbate": "CF4", "adsorbate_name": "carbon tetrafluoride", "adsorbate_formula": "CF4", "surface": "bare RuAl(110)", "series": ["Adsorption of the fluoromethanes on bare RuAl(110), changing the number of F", "Adsorption of the fluorocarbons on bare RuAl(110), changing the carbon frame", "Adsorption of CFx on bare RuAl(110), changing the number of F", "Adsorption of compounds of C on bare RuAl(110), changing the ligands", "Adsorption of the compounds MF4 on bare RuAl(110), changing the central atom M", "Adsorption of CF4 on bare silicides and aluminides, changing the compound"], "definition": "The energy of the slab with one adsorbate, less those of the relaxed clean slab and the free adsorbate, so that a negative one means binding. It has no zero-point, thermal or spin–orbit term.", "method": "Plane-wave PAW DFT, with a dipole correction and Gaussian smearing of 0.2 eV, extrapolated to none. r²SCAN+rVV10 relaxed the slabs at a cutoff of 570 eV with a shifted 2×2 mesh, and their energies are single points with a Γ-centred 3×3 mesh. rev-vdW-DF2 and vdW-DF2 each relaxed the lowest structure and its references again, with no search of its own (so a looser form may be lower in it) and with the slab scaled to its own lattice, at 510 eV (570 for vdW-DF2). The free adsorbate is in a box, at Γ with 0.01 eV of smearing. The DFT code's cutoffs are the middle of a smooth edge, and its single points have its search for lower electronic states. The slab's runs have no spin, though r²SCAN+rVV10 would lower the clean one's free energy at this smearing by 0.04 eV by making it magnetic, which is probably an artefact.", "slab": "The slab was cut from the bulk crystal, with 4 atomic layers. The lowest 2 are held at the bulk's places. Its cell has 32 Ru and 32 Al, and one adsorbate on one side, which is 1.00 per nm².", "search": "The learned potential PET-MAD with D3 and another learned potential proposed poses from 208 starts and 48 further moves. DFT took a few steps in 10 trials, and went on to relax 4. The search was for the whole molecule, and didn't look for its reactions, whose products may lie much lower. Starts were put in contact, so a barrier may lie between the gas and a structure here.", "known_errors": "Against 16 measured energies of NH₃ and small organic molecules on Cu, Ag, Au and Pt, r²SCAN+rVV10 failed our check. It missed them by 0.22 eV on average (31% of their mean), always binding too strongly, and changes between like cases by 0.22 eV (42%). The other methods' errors in the energies were 11% in rev-vdW-DF2, 34% in vdW-DF2 and 55% in RPBE (4 cases). None of those adsorbates had F. Against the RPA on its own structures, on Cu, Ru, Mo and TiN, r²SCAN+rVV10 bound molecules more strongly by 0.42 eV on average (44%, in 38 cases), and atoms and radicals by 0.45 eV (12%, in 17). rev-vdW-DF2 did so by 21% and 13%. In 70 random cases, two searches that were at least as thorough as this one differed by over 0.05 eV in five (by up to 1.2 eV, or about 50%), and in a sixth only one of them found a minimum with the molecule whole. So a lower structure is missed in a few per cent or more. In 25 cases, 1.3 to 2 times the area moved the energy by 0.02 eV on average (1%), and 0.19 at most. On ten metallic faces two more held layers moved CO's and O's energies by 0.06 eV on average (2%), and by 0.13 at most.", "adsorption_energy_eV": {"r²SCAN+rVV10": -0.23, "rev-vdW-DF2": -0.15, "vdW-DF2": -0.17}, "agreement": "The 3 functionals agree on the sign. They span 0.08 eV, or 35% of r²SCAN+rVV10's value.", "in_r²SCAN+rVV10": {"geometry": {"about": "A bond here is a distance within 0.4 Å of the sum of two covalent radii, or 0.3 Å with H.", "binding": "No atom of it is within bonding distance of the surface, and it has no ordinary hydrogen bond.", "pair_that_comes_nearest_to_a_bond_ang": {"adsorbate F to surface Ru": 3.16}, "height_of_its_lowest_F_over_the_outermost_Al_and_Ru_ang": 3.14, "its_most_changed_bonds_free_and_adsorbed_ang": {"C–F": [[1.324, 1.328], [1.324, 1.328], [1.324, 1.321], [1.324, 1.322]]}, "largest_move_in_the_slab_but_for_H_ang": {"Al": 0.01}, "shortest_distance_to_its_periodic_images_ang": 8.2}, "parts_of_the_energy_eV": {"straining_the_slab": 0.0, "straining_the_adsorbate": 0.0, "joining_the_two_in_those_shapes": -0.23}, "rVV10's_term_within_the_whole_eV": -0.17, "bader_charges_e": {"net_on_the_adsorbate's_atoms": -0.05}, "dipole_of_the_free_adsorbate_debye": 0.0, "work_function_clean_and_covered_eV": [4.82, 4.67], "d_band_centre_of_the_clean_site_from_the_fermi_level_eV": {"Ru": -0.92}, "vibrations": {"about": "Harmonic and unscaled. The slab is fixed. Modes against the surface are rough, and those under 100 cm⁻¹ aren't listed.", "free_per_cm": [1242, 1238, 1238, 901, 623, 623, 623, 429, 429], "adsorbed_per_cm": [1244, 1222, 1203, 897, 621, 620, 619, 429, 428], "change_of_zero_point_energy_on_adsorption_eV": 0.01}, "structure": {"about": "In Å, from the slab's nearest atom, with z along the outward normal.", "cell_ang": [[11.907, 0.0, 0.0], [-5.954, 8.42, 0.0], [0.0, 0.0, 23.0]], "adsorbate": ["C 1.48 -0.41 3.69", "F 1.47 -1.72 3.51", "F 2.56 0.11 3.13", "F 0.39 0.12 3.13", "F 1.48 -0.13 4.98"], "nearest_atoms_of_the_slab": ["Ru 0.00 0.00 0.00", "Ru 2.97 0.00 0.00", "Al 1.49 -2.11 -0.02", "Al 1.49 2.11 -0.02", "Al -1.49 2.10 -0.01", "Al 4.46 2.10 -0.01", "Al -1.49 -2.10 -0.01", "Al 4.46 -2.10 -0.01", "Ru -0.01 -4.21 -0.01", "Ru 2.98 -4.21 -0.01"]}}, "as_the_other_functionals_relaxed_it": {"rev-vdW-DF2": {"lattice_longer_by_percent": 0.5, "distance_from_its_F_to_Ru_ang": 3.46}, "vdW-DF2": {"lattice_longer_by_percent": 2.7, "distance_from_its_F_to_Ru_ang": 3.53}}, "orbital_levels_from_the_vacuum_eV": {"about": "An empty level within 1.2 eV of the vacuum is left out.", "r²SCAN+rVV10": {"free_adsorbate": {"highest_filled": -10.92}}}, "runs_below": "They are those on the slab with its adsorbate, and any that ran out of memory. The references' had like inputs, and are left out with their warnings. The first steps were stopped after six on purpose, which the DFT code can call a failure.", "run_times": ["relaxations with a learned potential, and not DFT (69 atoms): 23 s on one shared H100.", "search for poses with the learned potential PET-MAD-S 1.6.0 and D3 (69 atoms): 717 s on 16 vCPUs (AMD EPYC).", "r²SCAN+rVV10 first steps from several poses in the DFT code, 3 runs (69 atoms): 259 to 1,164 s each on 8 vCPUs (AMD EPYC, Intel Xeon).", "r²SCAN+rVV10 relaxation, 3 runs (69 atoms): 58 to 185 s each on 8 vCPUs (AMD EPYC).", "r²SCAN+rVV10 forces at displaced structures, for vibrations, in the DFT code (69 atoms): 825 s on 8 vCPUs (AMD EPYC).", "r²SCAN+rVV10 single point, 2 runs (69 atoms): 201 to 544 s each on 8 vCPUs (AMD EPYC, Intel Xeon).", "rev-vdW-DF2 relaxation (69 atoms): 160 s on 8 vCPUs (AMD EPYC).", "rev-vdW-DF2 single point (69 atoms): 90 s on 8 vCPUs (AMD EPYC).", "vdW-DF2 relaxation (69 atoms): 178 s on 8 vCPUs (Intel Xeon).", "vdW-DF2 single point (69 atoms): 125 s on 8 vCPUs (Intel Xeon)."]}